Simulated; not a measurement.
{"defect": "a vacancy of O", "place": "0.9 Å into the amorphous HfO₂ from interface 1, amorphous HfO₂ under amorphous Al₂O₃", "stack": "amorphous HfO₂ on amorphous Al₂O₃", "series": ["the O vacancy in a stack of amorphous HfO₂ on amorphous Al₂O₃, by its depth at interface 1, amorphous HfO₂ under amorphous Al₂O₃"], "model": "The clean cell has 250 atoms and is 11.0 × 11.0 Å in the plane. It repeats 12 Å of amorphous HfO₂ and 11 Å of amorphous Al₂O₃, with no vacuum. The periodic stack has 12 Å of amorphous HfO₂ and 11 Å of amorphous Al₂O₃, with two abrupt interfaces and no hydrogen. Both glasses were melted and quenched together, with walls to keep their cations from mixing, on the learned potential NEP89, and then annealed on the learned potential PET-MAD, while a restraint kept the layers from polarising along the normal. This one was chosen from 8 that r²SCAN relaxed, by their energies, gaps, built-in fields and odd coordinations. r²SCAN aged it by keeping whichever of 210 local disturbances lowered it, and relaxed its atoms and its period at a fixed area. It is one model of many possible local structures.", "method": "Plane-wave PAW DFT in our DFT code, with waves that fade out about a cutoff of 510 eV and end at 561, the one k-point (¼, ¼, ¼) and 0.01 eV of Gaussian smearing. The meta-GGA r²SCAN and the screened hybrid HSE06 each relaxed all the atoms, at a fixed lattice. The learned potential PET-MAD, which knows no charge, relaxed 42 starts near this site and proposed 14 forms. Rough neutral single points, and then the relaxed states' orbitals, suggested which charges could be stable with the Fermi level between about -0.2 and 5.6 eV on HSE06's scale below. No charge past ±4 was tried, nor past ±2 in a cell that differs from the clean one only by an O atom or an added H. r²SCAN relaxed the likeliest forms, and some that were built by rule, with the charge +2, +1, 0, −1 or −2. In each charge that it held, it also relaxed any new form among the lowest two that another learned potential found from those forms and 32 or more distortions. That search had two rounds, whose starts and forms are counted together, repeats included. The second had more and other distortions, and handed up to twice as many forms to r²SCAN. HSE06 relaxed the lowest of them and further starts, with the charge +2, +1, 0 or −1. Each charge's lowest state was then solved again, in every functional, with a free spin and a search for lower electronic states. A charge counts only if it stays at the defect. Its periodic images are removed by this study's own solution of Komsa and Pasquarello's model, with a Gaussian charge and a fitted dipole between layers of calculated permittivity, lined up at the far atoms. As a check, HSE06 relaxed each state again in a cell of twice the area, without that search. A layer's band edges are calculated apart, in the same functional on a k-mesh, and lined up by the potential at its inner atoms. They are the bulk material's, and lack a thin layer's confinement, though a monolayer's are those of the lone sheet. A crystal's have r²SCAN's shift from spin–orbit coupling, which nothing else has, and a glass's lie in the tails of its bands. No energy has vibrations or temperature.", "known_errors": "Against 10 measured levels of dangling bonds at Si and SiC under SiO₂, HSE06 was 0.58 eV off on average (28% of the gap). That failed our check, as it did no better between like cases than predicting no change. On Si its +1/0 levels were on average 0.31 eV too low (28%), and its 0/−1 levels 0.13 eV too high (12%). On SiC those of a C adatom over a second-layer C, which may not be the measured centre, were 2.01 eV too high (62%). Against 46 measured levels of main-group defects in bulk crystals, placed in the middle of such stacks' channels, HSE06 gave a value for 43, and was 0.13 eV off on average (7% of the gap). That missed our marks, but beat predicting no change between like cases. Against 24 measured levels of transition metals placed likewise, HSE06 was 0.18 eV off on average (13% of the gap). That passed our check. Against 9 measured levels in insulators, which are less surely assigned, HSE06 gave a value for 7, and was 0.54 eV off on average (8% of the insulator's calculated gap), mostly too low. That missed our marks, but beat predicting no change between like cases. Against 36 measured valence offsets at insulators, HSE06 was 0.73 eV off on average (36% of their size), mostly too low. That missed our marks, but beat predicting no change between like cases. HSE06's isotropic hyperfine couplings were a median of 22% from 9 measured ones. That missed our marks, but beat predicting no change between like cases. This stack's HSE06 barrier for electrons from amorphous HfO₂ into amorphous Al₂O₃, as a mean over its interfaces, is 0.35 eV (126%) under the difference of their measured barriers on Si, and has the opposite sign, so which side's band edge is the higher is probably wrong here. A 4×4 k-mesh moved r²SCAN's formation energies of seven defects by up to 0.03 eV (about 1%) in a stack on Si that is 12 Å wide, and a Si vacancy's by 0.18 eV (about 5%) in one of 11 Å. The search for forms had one round unless the method says two, and it can miss a lower one, above all in a glass. After one round, a harder search put some charge over 0.1 eV lower in r²SCAN in 18 of 70 random defects, by 0.55 eV on average (19% of those formation energies) and up to 1.3. After two, a third round did so in 8 of 50 others, by 0.47 eV on average (23% of those formation energies) and up to 1.0. A state with fewer than two unpaired electrons had our DFT code's light search for lower electronic states, and its standard one lowered none of 180 such states. In 139 defects, VASP's r²SCAN levels on the same structures differed by 0.02 eV on average (0.8% of the first layer's HSE06 gap).", "notes": ["In HSE06's charge +2 every held start rebonded, so that the defect left the site at which it was made, or spread into the glass. A level to a charge that stayed includes that rearrangement, which needn't be undone when the carrier returns.", "In r²SCAN charge +1 lies 0.29 eV lower, by its relaxation alone, once the defect has moved to a site nearby, which isn't counted here.", "A cell of twice the area moves HSE06's energy of charge +2 by +0.18 eV, so the values aren't converged to better than that.", "In a cell of twice the area, charge +2 relaxed to other bonds, which is part of its change there.", "No vacancy was annealed. An ionic glass can close up around an ionised one, so charge +2 may reach lower forms, which would raise its levels. In two bulk cells of amorphous IGZO, anneals gained 0.5 to 0.9 eV, though much of that may have been the glass's own ageing.", "In HSE06 the conduction band of amorphous Al₂O₃ reaches into the gap of amorphous HfO₂, to 5.28 eV, so a level or a Fermi level over that lies in that band."], "conventions": "Edges, levels and orbitals count from each functional's own valence edge of amorphous HfO₂, where that layer comes nearest to the defect. A formation energy has the Fermi level there, and exchanges atoms with O₂ molecules. Atoms keep their numbers in the clean stack. The near atoms' places count from the defect's centre, with z across the layers. Each is at its periodic image nearest that, so a bond may cross the cell's edge. An IAO charge is an atom's charge in our DFT code's intrinsic atomic orbitals. A distortion includes any shift of whole layers against each other, which so small a cell can exaggerate.", "the_site_in_the_clean_stack_in_HSE06": {"atoms": [{"atom": "O66", "bonds_angstrom": ["Al 1.783", "Hf 2.035", "Hf 2.251"], "bond_angles_degrees": [102.4, 112.2, 123.3], "iao_charge": -0.84}], "distances_between_its_neighbours_angstrom": [3.34, 3.36, 3.36]}, "band_edges_eV": {"HSE06": {"amorphous HfO₂": {"valence": 0.0, "conduction": 5.55}, "amorphous Al₂O₃": {"valence": -0.16, "conduction": 5.28}}, "HISS": {"amorphous HfO₂": {"valence": 0.0, "conduction": 6.36}, "amorphous Al₂O₃": {"valence": -0.23, "conduction": 6.28}}, "TASK": {"amorphous HfO₂": {"valence": 0.0, "conduction": 5.32}, "amorphous Al₂O₃": {"valence": -0.1, "conduction": 6.01}}, "r²SCAN": {"amorphous HfO₂": {"valence": 0.0, "conduction": 4.44}, "amorphous Al₂O₃": {"valence": -0.1, "conduction": 4.27}}}, "lowest held charges as the Fermi level rises through the gap of amorphous HfO₂": {"HSE06": ["+2", "0"], "HISS": ["+2", "0"], "TASK": ["+2", "0"], "r²SCAN": ["+2", "0"]}, "charge_transition_levels": [{"charges": "+2/+1", "eV": {"HSE06": 4.93, "HISS": 5.64, "TASK": 4.73, "r²SCAN": 4.09}, "against amorphous HfO₂": {"in the gap": ["HSE06", "HISS", "TASK", "r²SCAN"]}, "in_HSE06": {"both_charges_can_be_the_lowest": false, "mass_weighted_distortion_angstrom_root_u": 22.4, "note": "The two charges differ in their bonds, so the distortion and any relaxation energy include that rebonding, which may have a barrier.", "from the edges of amorphous HfO₂, eV": {"over_valence": 4.93, "under_conduction": 0.62}, "from the edges of amorphous Al₂O₃, eV": {"over_valence": 5.09, "under_conduction": 0.35}, "at the fixed atoms of charge +1": {"vertical_level_eV": 1.33}, "eV in a cell of twice the area": 4.72}}, {"charges": "+2/0", "eV": {"HSE06": 4.04, "HISS": 4.72, "TASK": 3.74, "r²SCAN": 3.28}, "against amorphous HfO₂": {"in the gap": ["HSE06", "HISS", "TASK", "r²SCAN"]}, "in_HSE06": {"both_charges_can_be_the_lowest": true, "mass_weighted_distortion_angstrom_root_u": 24.3, "note": "The two charges differ in their bonds, so the distortion and any relaxation energy include that rebonding, which may have a barrier.", "from the edges of amorphous HfO₂, eV": {"over_valence": 4.04, "under_conduction": 1.51}, "from the edges of amorphous Al₂O₃, eV": {"over_valence": 4.2, "under_conduction": 1.24}, "eV in a cell of twice the area": 3.95}}, {"charges": "+1/0", "eV": {"HSE06": 3.15, "HISS": 3.8, "TASK": 2.75, "r²SCAN": 2.46}, "against amorphous HfO₂": {"in the gap": ["HSE06", "HISS", "TASK", "r²SCAN"]}, "in_HSE06": {"both_charges_can_be_the_lowest": false, "mass_weighted_distortion_angstrom_root_u": 3.7, "note": "The two charges differ in their bonds, so the distortion and any relaxation energy include that rebonding, which may have a barrier.", "from the edges of amorphous HfO₂, eV": {"over_valence": 3.15, "under_conduction": 2.4}, "from the edges of amorphous Al₂O₃, eV": {"over_valence": 3.31, "under_conduction": 2.13}, "at the fixed atoms of charge +1": {"vertical_level_eV": 4.54, "relaxation_energy_eV": 1.39}, "at the fixed atoms of charge 0": {"vertical_level_eV": 1.75, "relaxation_energy_eV": 1.4}, "eV in a cell of twice the area": 3.18}}], "charge_states": [{"charge": "+2", "formation_energy_eV": {"HSE06": -1.74, "HISS": -2.63, "r²SCAN": 0.11}, "in_HSE06": {"net_spin_moment_mu_B": 0, "atoms": [{"atom": "Al158", "bonds_angstrom": {"O232": 1.779, "O201": 1.851, "O245": 1.902, "O73": 2.013, "O243": 2.117}, "iao_charge": 1.34, "iao_charge_in_the_clean_stack": 1.29}, {"atom": "Hf29", "bonds_angstrom": {"O85": 1.985, "O238": 1.993, "O237": 2.028, "O106": 2.029, "O118": 2.111}, "iao_charge": 1.61, "iao_charge_in_the_clean_stack": 1.6}, {"atom": "Hf13", "bonds_angstrom": {"O83": 1.995, "O118": 2.026, "O88": 2.053, "O216": 2.095, "O74": 2.115, "O44": 2.25}, "iao_charge": 1.54, "iao_charge_in_the_clean_stack": 1.6}, {"atom": "Hf2", "bonds_angstrom": {"O48": 2.005, "O226": 2.012, "O247": 2.033, "O210": 2.062, "O221": 2.072}, "iao_charge": 1.62, "iao_charge_in_the_clean_stack": 1.58}, {"atom": "O50", "bonds_angstrom": {"Hf15": 2.048, "Hf17": 2.13, "Hf40": 2.218}, "bond_angles_degrees": [96.8, 120.1, 143.0], "iao_charge": -0.78, "iao_charge_in_the_clean_stack": -0.83}, {"atom": "Hf8", "bonds_angstrom": {"O213": 2.023, "O41": 2.046, "O77": 2.068, "O226": 2.114, "O103": 2.214, "O90": 2.236}, "iao_charge": 1.6, "iao_charge_in_the_clean_stack": 1.58}, {"atom": "O82", "bonds_angstrom": {"Al131": 1.705, "Hf22": 2.006}, "bond_angles_degrees": [120.6], "iao_charge": -0.87, "iao_charge_in_the_clean_stack": -0.86}, {"atom": "Hf27", "bonds_angstrom": {"O53": 2.023, "O215": 2.036, "O103": 2.037, "O110": 2.13, "O117": 2.184, "O93": 2.334}, "iao_charge": 1.57, "iao_charge_in_the_clean_stack": 1.6}], "distances_across_the_defect_angstrom": {"Hf29–Hf13": 3.56, "Al158–Hf29": 4.48, "Al158–Hf13": 4.96}, "new_bonds_angstrom": {"Hf8–O90": 2.24, "Hf22–O83": 2.25, "O73–Al158": 2.01, "O115–Al126": 2.14, "Al124–O245": 1.92, "Al133–O232": 1.87, "Al158–O243": 2.12}, "broken_bonds_angstrom": {"Hf2–O50": 2.86, "Hf8–O82": 3.04, "Hf27–O44": 4.39, "Hf27–O192": 2.91, "Hf39–O83": 3.23, "O110–Al156": 3.43, "Al124–O232": 2.9, "Al130–O243": 3.1, "Al148–O208": 3.67, "Al159–O245": 2.86}, "largest_move_of_a_host_atom_angstrom": {"within 5 Å": 1.58, "beyond": 0.67}, "localised_orbitals": [{"eV": 5.34, "spin": "both", "filling": 0.0, "share_on_the_near_atoms": 0.4, "largest_shares": {"Hf29": 0.18, "O106": 0.04, "O44": 0.04, "O85": 0.03}}], "included_correction_for_periodic_images_eV": 0.16, "near_atoms_angstrom": {"O44": [0.64, -0.97, -0.05], "Hf29": [-1.17, 1.44, -1.26], "Al156": [0.63, -1.74, 1.57], "Hf13": [-1.28, -2.04, -0.54], "O118": [-2.1, -0.44, -1.47], "O201": [1.57, 1.31, 1.88], "Hf15": [2.62, -0.78, -0.59], "O85": [0.43, 2.59, -1.03], "O245": [-0.23, -0.72, 2.73], "O88": [-2.21, -1.35, 1.16], "O238": [-2.17, 1.85, 0.42], "O50": [2.5, 1.19, -1.14], "Al158": [0.12, 1.13, 3.02], "O74": [-0.2, -3.19, 0.88], "Hf17": [2.06, 2.68, 0.31], "O179": [2.06, -0.86, -2.56], "O216": [-0.42, -2.4, -2.41], "O237": [-1.01, 0.98, -3.22], "O232": [-1.65, 1.34, 2.91], "O221": [3.74, 0.07, 0.95], "O106": [-2.13, 3.17, -1.72], "Al131": [-3.98, -1.23, 1.27], "O83": [-2.35, -3.63, -1.09], "O103": [3.56, -2.5, -1.2], "Hf40": [2.98, 0.88, -3.28], "O247": [-4.36, 0.5, 1.14], "O226": [4.56, -0.1, -1.69], "O243": [0.69, 3.01, 3.82], "O210": [4.14, 2.82, 0.08], "O73": [-0.32, 1.0, 4.98], "O110": [2.08, -4.66, 0.51], "O93": [2.56, 4.27, -1.3], "O82": [-4.81, -2.04, 0.02], "O215": [2.06, -3.71, -3.1], "Hf2": [5.18, 1.05, -0.16], "O48": [-4.64, 2.44, -0.99], "Hf27": [2.95, -4.43, -1.42], "O213": [-4.31, -1.08, -3.53], "Hf22": [-4.45, -3.98, -0.36], "Hf8": [5.0, -1.87, -2.76], "O90": [4.29, -0.46, -4.35], "O41": [-4.83, -3.48, -2.27], "O117": [4.57, -4.75, 0.02], "O77": [4.59, -3.31, -4.19], "O53": [4.36, -5.38, -2.52]}}, "change of HSE06's formation energy in a cell of twice the area, eV": 0.18}, {"charge": "+1", "formation_energy_eV": {"HSE06": 3.19, "HISS": 3.01, "r²SCAN": 4.2}, "in_HSE06": {"net_spin_moment_mu_B": 1, "atoms": [{"atom": "Al158", "bonds_angstrom": {"O245": 1.757, "O201": 1.792, "O232": 1.828}, "bond_angles_degrees": [100.8, 110.2, 137.0], "iao_charge": 1.06, "iao_charge_in_the_clean_stack": 1.29}, {"atom": "Hf29", "bonds_angstrom": {"O238": 2.004, "O85": 2.023, "O237": 2.047, "O118": 2.106, "O106": 2.122}, "iao_charge": 1.48, "iao_charge_in_the_clean_stack": 1.6}, {"atom": "Hf13", "bonds_angstrom": {"O83": 2.001, "O88": 2.054, "O118": 2.071, "O74": 2.108, "O44": 2.135, "O216": 2.17}, "iao_charge": 1.53, "iao_charge_in_the_clean_stack": 1.6}, {"atom": "Hf27", "bonds_angstrom": {"O215": 2.023, "O53": 2.052, "O103": 2.099, "O110": 2.163, "O117": 2.223, "O93": 2.271, "O192": 2.448}, "iao_charge": 1.59, "iao_charge_in_the_clean_stack": 1.6}, {"atom": "O44", "bonds_angstrom": {"Al156": 1.796, "Hf15": 2.011, "Hf13": 2.135}, "bond_angles_degrees": [96.8, 110.6, 150.1], "iao_charge": -0.8, "iao_charge_in_the_clean_stack": -0.81}], "distances_across_the_defect_angstrom": {"Al158–Hf29": 3.45, "Hf29–Hf13": 3.55, "Al158–Hf13": 3.58}, "broken_bonds_angstrom": {"Hf27–O44": 3.31}, "largest_move_of_a_host_atom_angstrom": {"within 5 Å": 0.46, "beyond": 0.09}, "hirshfeld_spins": {"Al158": 0.29, "Hf29": 0.29, "Hf13": 0.08, "O201": 0.05}, "hyperfine_couplings_MHz": [{"atom": "Al158", "isotope": "Al-27", "isotropic": 338.9, "principal_values": [317.0, 317.4, 382.2]}, {"atom": "Hf29", "isotope": "Hf-177", "isotropic": 187.4, "principal_values": [175.8, 177.7, 208.8]}, {"atom": "O201", "isotope": "O-17", "isotropic": -36.9, "principal_values": [-52.4, -29.3, -29.0]}, {"atom": "O44", "isotope": "O-17", "isotropic": -19.6, "principal_values": [-31.0, -13.9, -13.8]}], "localised_orbitals": [{"eV": 1.91, "spin": "up", "filling": 1.0, "share_on_the_near_atoms": 0.92, "largest_shares": {"Al158": 0.31, "Hf29": 0.22, "O44": 0.07, "O201": 0.06}}, {"eV": 4.25, "spin": "down", "filling": 0.0, "share_on_the_near_atoms": 0.88, "largest_shares": {"Al158": 0.24, "Hf29": 0.23, "O44": 0.07, "O201": 0.05}}, {"eV": 5.31, "spin": "up", "filling": 0.0, "share_on_the_near_atoms": 0.49, "largest_shares": {"Hf29": 0.18, "Hf13": 0.08, "Hf39": 0.05, "O106": 0.04}}], "included_correction_for_periodic_images_eV": 0.07, "near_atoms_angstrom": {"Al158": [0.15, 0.31, 1.86], "Hf29": [-1.12, 1.38, -1.16], "O44": [1.07, -1.84, -0.31], "Hf13": [-1.04, -2.11, -0.5], "O118": [-2.0, -0.52, -1.41], "O245": [0.92, -1.24, 2.19], "O201": [1.57, 1.39, 1.79], "O85": [0.49, 2.6, -1.08], "O238": [-2.14, 1.82, 0.51], "Hf15": [2.74, -0.81, -0.73], "O88": [-2.27, -1.59, 1.06], "O232": [-1.52, 0.34, 2.61], "O50": [2.71, 1.24, -1.09], "Al156": [1.27, -2.76, 1.22], "O179": [2.03, -0.73, -2.62], "O237": [-0.95, 0.92, -3.15], "O216": [-0.43, -2.29, -2.57], "O74": [-0.39, -3.38, 1.06], "O106": [-2.12, 3.19, -1.63], "O83": [-1.73, -3.9, -1.04], "O103": [3.62, -2.57, -1.3], "O110": [1.77, -4.46, 0.49], "O93": [2.61, 4.27, -1.28], "O215": [2.09, -3.65, -3.16], "Hf27": [2.75, -4.47, -1.44], "O192": [0.45, -5.27, -1.64], "O117": [4.21, -4.57, 0.23], "O53": [4.39, -5.3, -2.35]}}, "change of HSE06's formation energy in a cell of twice the area, eV": -0.03, "higher_forms_without_the_electronic_search": {"r²SCAN": [{"eV_higher": 0.43, "net_spin_moment_mu_B": 1, "new_bonds_angstrom": {"O73–Al158": 2.01, "Al133–O232": 2.07}, "broken_bonds_angstrom": {"Hf27–O44": 3.4}}]}}, {"charge": "0", "formation_energy_eV": {"HSE06": 6.34, "HISS": 6.82, "r²SCAN": 6.66}, "in_HSE06": {"net_spin_moment_mu_B": 0, "atoms": [{"atom": "Al158", "bonds_angstrom": {"O245": 1.811, "O201": 1.859, "O232": 1.934, "Hf29": 3.13, "Hf13": 3.274}, "iao_charge": 0.75, "iao_charge_in_the_clean_stack": 1.29}, {"atom": "Hf29", "bonds_angstrom": {"O238": 1.993, "O85": 2.058, "O237": 2.073, "O118": 2.103, "O106": 2.242, "Al158": 3.13}, "iao_charge": 1.42, "iao_charge_in_the_clean_stack": 1.6}, {"atom": "Hf13", "bonds_angstrom": {"O83": 2.042, "O88": 2.055, "O118": 2.085, "O74": 2.14, "O44": 2.149, "O216": 2.187, "Al158": 3.274}, "iao_charge": 1.5, "iao_charge_in_the_clean_stack": 1.6}], "distances_across_the_defect_angstrom": {"Al158–Hf29": 3.13, "Al158–Hf13": 3.27, "Hf29–Hf13": 3.4}, "largest_move_of_a_host_atom_angstrom": {"within 5 Å": 0.19, "beyond": 0.05}, "localised_orbitals": [{"eV": 2.23, "spin": "both", "filling": 1.0, "share_on_the_near_atoms": 0.92, "largest_shares": {"Al158": 0.33, "Hf29": 0.21, "Hf13": 0.07, "O201": 0.05}}, {"eV": 5.55, "spin": "both", "filling": 0.0, "share_on_the_near_atoms": 0.42, "largest_shares": {"Hf29": 0.13, "Hf13": 0.08, "Hf39": 0.04, "Al158": 0.04}}, {"eV": 5.71, "spin": "both", "filling": 0.0, "share_on_the_near_atoms": 0.41, "largest_shares": {"Hf29": 0.12, "Hf13": 0.07, "Hf19": 0.04, "Al158": 0.03}}], "included_correction_for_periodic_images_eV": 0.0, "near_atoms_angstrom": {"Al158": [0.13, 0.26, 1.6], "Hf29": [-1.09, 1.3, -1.09], "Hf13": [-0.97, -2.03, -0.46], "O44": [1.18, -2.09, -0.4], "O118": [-2.06, -0.53, -1.41], "O245": [1.04, -1.22, 2.09], "O201": [1.59, 1.4, 1.8], "O238": [-2.18, 1.83, 0.5], "Hf15": [2.69, -0.79, -0.71], "O85": [0.47, 2.64, -1.09], "O88": [-2.29, -1.63, 1.06], "O232": [-1.53, 0.31, 2.58], "O50": [2.7, 1.26, -1.11], "Al156": [1.32, -2.81, 1.22], "O237": [-0.93, 0.9, -3.11], "O179": [2.01, -0.72, -2.61], "O216": [-0.46, -2.25, -2.57], "O74": [-0.37, -3.36, 1.11], "O106": [-2.12, 3.23, -1.6], "O83": [-1.68, -3.87, -1.01]}}, "change of HSE06's formation energy in a cell of twice the area, eV": 0.0, "higher_forms_without_the_electronic_search": {"HSE06": [{"eV_higher": 0.09, "net_spin_moment_mu_B": 0, "new_bonds_angstrom": {"Hf8–O90": 2.25, "Hf22–O83": 2.34, "O115–Al126": 2.19, "Al124–O245": 1.91, "Al133–O232": 1.93}, "broken_bonds_angstrom": {"Hf2–O50": 3.1, "Hf8–O82": 3.09, "Hf17–O81": 2.96, "Hf27–O44": 3.82, "Hf27–O192": 2.84, "Hf39–O83": 3.33, "O110–Al156": 2.93, "Al124–O232": 2.63, "Al148–O208": 3.21, "Al159–O245": 2.94}}], "r²SCAN": [{"eV_higher": 0.11, "net_spin_moment_mu_B": 0, "new_bonds_angstrom": {"Hf8–O90": 2.26, "Hf22–O83": 2.34, "O115–Al126": 2.19, "Al124–O245": 1.91, "Al133–O232": 1.93}, "broken_bonds_angstrom": {"Hf2–O50": 3.1, "Hf8–O82": 3.07, "Hf17–O81": 2.93, "Hf27–O44": 3.81, "Hf39–O83": 3.32, "O110–Al156": 2.92, "Al124–O232": 2.64, "Al148–O208": 3.2, "Al159–O245": 2.94}}]}}], "to_add_to_HSE06's_formation_energies_eV": {"with O from amorphous HfO₂ that is in equilibrium with the element Hf": -5.2}, "charges_tried_and_not_held": {"HSE06": {"−1": "an electron lay in the stack's own empty states, wholly or in part"}, "r²SCAN": {"−1": "an electron lay in the stack's own empty states, wholly or in part", "−2": "an electron lay in the stack's own empty states, wholly or in part"}}, "agreement_of_the_functionals": {"formation_energies_of_one_sign": "2 of 3"}, "run_times": ["r²SCAN relaxation in our DFT code, 18 runs (249 to 250 atoms): 68 to 3,336 s each on 16 vCPUs (AMD EPYC, AMD EPYC 9755, Intel Xeon, Intel Xeon 6975P-C).", "search of the defect's forms with the learned potential PET-MAD, 2 runs (249 atoms): 188 to 458 s each on 16 vCPUs (AMD EPYC, Intel Xeon).", "r²SCAN single point with a search for lower states in our DFT code, 4 runs (249 to 250 atoms): 232 to 643 s each on 16 vCPUs (AMD EPYC, Intel Xeon).", "r²SCAN rough single points on the proposed forms in our DFT code, 4 runs (249 atoms): 115 to 208 s each on 16 vCPUs (AMD EPYC, Intel Xeon).", "relaxations with a learned potential, and not DFT, 6 runs (249 atoms): 7 to 18 s each on one shared H100.", "HSE06 relaxation in our DFT code, 4 runs (249 to 250 atoms): 481 to 655 s each on 16 vCPUs (AMD EPYC, Intel Xeon).", "HSE06 single point with a search for lower states in our DFT code (250 atoms): 50 s on one H200.", "HSE06 relaxation in our DFT code, 3 runs (249 atoms): 556 to 2,955 s each on 32 vCPUs (AMD EPYC, AMD EPYC 9755).", "HSE06 single point with a search for lower states in our DFT code, 3 runs (249 atoms): 738 to 3,450 s each on 32 vCPUs (AMD EPYC, Intel Xeon).", "HISS single point with a search for lower states in our DFT code, 3 runs (249 atoms): 59 to 89 s each on one H100.", "HISS single point with a search for lower states in our DFT code (250 atoms): 88 s on one H200.", "TASK single point with a search for lower states in our DFT code, 3 runs (249 atoms): 15 to 28 s each on one H100.", "TASK single point with a search for lower states in our DFT code (250 atoms): 205 s on 16 vCPUs (AMD EPYC).", "HSE06 single point with a search for lower states in our DFT code, 4 runs (249 atoms): 47 to 79 s each on one H100.", "r²SCAN relaxation in our DFT code (250 atoms): 16 s on one H100.", "HSE06 relaxation in our DFT code (500 atoms): 27 s on one H200.", "HSE06 relaxation in our DFT code, 3 runs (499 atoms): 47 to 92 s each on one H100."]}